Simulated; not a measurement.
{"formula": "FeCo2Al4", "space_group": "I4/mmm", "property": "plasma frequency and Fermi velocity", "method": {"name": "r²SCAN", "program": "The DFT code and BoltzTraP2 26.3.1", "known_error": "In our tests on 28 metals, its plasma frequencies missed the measured ones by 13% in the median and were mostly too high, most of all in the magnets Fe and FeSn, at 1.7 and 2.6 times the measured."}, "notes": ["BoltzTraP2 interpolated the bands from 212 irreducible k-points. The sums over the Fermi surface are at 300 K, without spin–orbit coupling. The plasma frequency is Drude's, unscreened. All electrons are taken to have one mean free path λ, which isn't calculated. Correlations that make electrons heavier are left out.", "These are the figures of the magnetic order that is given, and can change much with that order.", "The remaining notes are on the crystal's structure and ground state.", "r²SCAN puts the magnetic metals Cr, Fe and Co too low in energy beside many of their compounds, so one that has been made can seem unstable, most of all where that element is among its competing phases.", "r²SCAN can give a metal moments that are too large, or that the real one lacks, and can choose the wrong order."], "structure": {"cell": {"a": 5.644, "c": 5.737}, "sites": [["Fe", "2a", 0, 0, 0], ["Co", "4c", 0, 0.5, 0], ["Al", "8f", 0.25, 0.25, 0.25]], "relaxed_in": "r²SCAN", "starting_structure": "a calculated one from the Alexandria database"}, "values": {"plasma_frequency_eV": 3.07, "rms_fermi_velocity_1e5_m_per_s": 4.6, "resistivity_times_mean_free_path_1e-16_ohm_m2": 25.6, "lowest_plasma_frequency_eV": 2.81, "highest_plasma_frequency_eV": 3.19, "resistivity_times_mean_free_path_along_best_axis_1e-16_ohm_m2": 23.2, "resistivity_times_mean_free_path_along_worst_axis_1e-16_ohm_m2": 32.5, "spin_polarisation_of_current_percent": -47}, "ground_state": {"method": "r²SCAN", "program": "dft", "energy_above_hull_meV_per_atom": 90, "magnetic_order": "ferrimagnetic"}, "notes_on_the_results": {"notes": ["The plasma frequency is 3.19 eV in the ab plane and 2.81 along c, with a root mean square of 3.07.", "The resistivity times λ is 23.2 × 10⁻¹⁶ Ω m² in the ab plane and 32.5 along c, with a harmonic mean of 25.6.", "The mean plasma frequency is 1.58 eV for the majority spin and 2.63 eV for the minority spin, which add in squares. In these sums the two spins have 0.06 and 0.17 states per eV and atom, with root-mean-square velocities of 4.74 and 4.56 × 10⁵ m/s. With one relaxation time, the current's spin polarisation is 47%, in favour of the minority spin."]}, "run_times": {"this_property": ["r²SCAN single point with band energies, 3 runs (7 atoms, 10×10×10 k-mesh, spin-polarised): from 11 s (bands at 84 k-points) to 12 s (bands at 320 k-points) on 16 vCPUs (AMD EPYC), summing to 34 s.", "BoltzTraP2, band interpolation and Boltzmann transport, 2 runs (7 atoms, 9 bands): 8 s (84 irreducible k-points) and 9 s (212 irreducible k-points) on 4 vCPUs (AMD EPYC).", "Together these used 10 vCPU-minutes."]}}